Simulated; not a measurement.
{"stack_from_the_bottom_up": "W(110) | 7 atomic planes of Ti(0001) | W(110)", "subject": "The electrical resistance and the adhesion of a thin crystalline layer between two conductors, as at the floor of a via in a chip's wiring.", "series": ["Conductors on both sides of 7 atomic planes of Ti(0001) (what changes is the conductor, and with it the match of the lattices)", "Films of Ti(0001) between two crystals of W(110) (what changes is the film's thickness)"], "method": {"structure": "Plane-wave PAW r²SCAN in our DFT code, at 0 K, with a smooth cutoff centred on 450 eV and no spin–orbit coupling. The slab has 248 atoms and 106 Å², with vacuum beyond it and a dipole correction. Its crystals share one plane lattice, at which each bulk was relaxed along the normal. Each lead's outer planes keep that bulk's spacing, and the upper ones move as one block. The rest was relaxed with 8 k-points in the plane and 0.2 eV of Gaussian smearing, without spin.", "search": "The learned potentials PET-MAD-XS and PET-MAD proposed forms, in 360 relaxations and short anneals. Those varied each crystal's translation and twin, and the number of each lead's atoms at its face (by whole formula units), which come from or go to its bulk. 2 of 2 independent searches ended within 0.01 J/m² of PET-MAD's lowest. r²SCAN relaxed 2 forms, and the lowest that kept both leads' crystals whole is given. The faces, their terminations and orientation, and the repeat were chosen, and not searched. The interfaces were kept sharp, so mixing and reaction weren't tried.", "resistance": "Landauer transmission at zero bias between two semi-infinite perfect crystals, from plane-wave PAW DFT in our DFT code, in r²SCAN, PBEsol, LAK (the meta-GGA of Lebeda, Aschebrock and Kümmel) and PBEsol+SOC (with spin–orbit coupling), all on one structure. The junction's potential comes from a slab of 398 atoms, with about 15 Å or more of each crystal, k-points that span 38 Å or more, a Gaussian smearing of 0.1 eV and no search for lower electronic states. Each crystal's potential comes from a bulk run of its own. The plane waves fade out smoothly around 360 eV in r²SCAN, 330 eV in PBEsol, 570 eV in LAK and 330 eV in PBEsol+SOC. The conductance per area, G, is averaged over the electrons' energies at 300 K, with the atoms at rest, and is summed over 50 inequivalent k-points in r²SCAN, on a fixed mesh of 12×8. With G₁ and G₂ the perfect crystals' ballistic conductances, the specific resistance is 1/G − (1/G₁ + 1/G₂)/2, a formula that takes the arriving electrons' directions to be randomised. 1 fΩ m² is 10⁻¹⁵ Ω m².", "adhesion": "The work of adhesion parts two materials. A bare lead is left with a perfect, pure face, for which any atoms come from or go to its bulk, and a film stays on its other side. The stack has the same layers from both ends, so only its upper side was parted. Each half keeps the stack's plane lattice, and was shaken and relaxed by r²SCAN, with no search for reconstructions. The energies are single points with 18 k-points and 0.15 eV of smearing, extrapolated to none, each with a search for lower electronic states, which tries other magnetic orders in r²SCAN only. PBEsol and RPBE use r²SCAN's structures, scaled evenly to their own mean volume of the two leads."}, "checks_and_errors": {"resistance": "This method missed its lab check. On sharp joins of 27 pairs of elemental metals, the main method differed from the resistances measured in cold, mostly sputtered multilayers by a factor of 1.8 on average, with 16 too high, and several off by over threefold. A magnet counted by a quarter of the sum of its two spins' resistances. Without the 4 pairs that mix most in those samples the mean factor was 1.6. Where two pairs' measurements differ by over 75%, it ordered them rightly 83% of the time. Through a layer of h-BN it was many orders of magnitude under the one measurement, whose transferred sheet may not have been in clean contact. We found no usable measurement for a conducting liner, a residue or a compound's join. As a second code, SIESTA with TBtrans repeated 88 of our smaller junctions in PBEsol, on the same structures and by the same formula. Of those, 53 had a liner or residue, and 81 were drawn at random. It gave no result on 2 more. It hadn't finished 2 more. Our DFT code's whole resistance differed from SIESTA's by a median 1.9%, and by at most 17%.", "adhesion": "Works of adhesion missed our lab check, on 12 similar pairs, nearly all with Cu. Clean cells at 0 K differed from the measurements, most of which were made hot, by 99% of their size on average (10 too high).", "our_tests_of_these_stacks": "In 12 stacks, longer leads with refined k-points moved the resistance by under 4%, but by 9% through graphene. In eight, denser k-points moved the work by under 1%. Relaxing 4 Å more of each lead moved the work by up to 3%, and the resistance by up to 4% in six joins and by 5, 9 and 21% through three crystalline films. In 11 such stacks drawn at random, a search of twice the effort from another seed found a form over 0.01 J/m² lower once, by 0.08 J/m². The match matters more: Mo(001) | TiN(001) | Mo(001) had about three times the resistance and twice the adhesion with Mo[100] along TiN[110], atom for atom, as with their cube axes aligned, at 8:9 cells.", "limits": "The film has no vacancies or grain boundaries, and its atoms are at rest, so it lacks a real film's own resistivity, and its resistance needn't rise with its thickness. A real liner is often amorphous, off its formula or oxidised. A small repeat has no widely spaced misfit dislocations, and fixes the crystals' orientation and strain."}, "layers_in_r²SCAN": {"lower W": {"crystal": "bcc", "surface_cells": 15, "principal_strains_in_the_plane_percent": [0.0, -0.7], "strain_along_the_normal_percent": 0.3}, "Ti": {"crystal": "hcp", "surface_cells": 14, "principal_strains_in_the_plane_percent": [1.3, 0.0], "height_from_its_lowest_atom_to_its_highest_A": 13.98, "mean_and_largest_distance_of_an_atom_from_its_crystal's_site_A": [0.11, 0.39], "least_angle_between_its_closest_rows_and_those_of_the_crystal_below_deg": 0}, "upper W": {"crystal": "bcc", "surface_cells": 15, "principal_strains_in_the_plane_percent": [0.0, -0.7], "strain_along_the_normal_percent": 0.3, "least_angle_between_its_closest_rows_and_those_of_the_crystal_below_deg": 0}, "atoms_added_to_the_lower_and_the_upper_lead's_perfect_face": [0, 0]}, "resistance": {"by_method": {"r²SCAN": {"specific_resistance_fOhm_m2": 4.7, "conductance_per_fOhm_m2": 0.1685, "perfect_crystal's_ballistic_conductance_per_fOhm_m2": 0.81, "percent_of_channels_reflected": 79.2, "change_in_the_resistance_on_every_other_k_point_percent": -4.0}, "PBEsol": {"specific_resistance_fOhm_m2": 4.36, "conductance_per_fOhm_m2": 0.1825, "perfect_crystal's_ballistic_conductance_per_fOhm_m2": 0.891, "percent_of_channels_reflected": 79.5, "change_in_the_resistance_on_every_other_k_point_percent": -0.3}, "LAK": {"specific_resistance_fOhm_m2": 5.5, "conductance_per_fOhm_m2": 0.1447, "perfect_crystal's_ballistic_conductance_per_fOhm_m2": 0.71, "percent_of_channels_reflected": 79.6, "change_in_the_resistance_on_every_other_k_point_percent": 1.2}, "PBEsol+SOC": {"specific_resistance_fOhm_m2": 5.02, "conductance_per_fOhm_m2": 0.1572, "perfect_crystal's_ballistic_conductance_per_fOhm_m2": 0.747, "percent_of_channels_reflected": 78.9, "change_in_the_resistance_on_every_other_k_point_percent": 1.1}}, "range_across_methods_as_percent_of_their_mean": 23.3, "what_it_adds_to_a_via_of_10_by_10_nm_in_r²SCAN_ohm": 47.0}, "adhesion": {"Ti | upper W": {"work_of_adhesion_J_m2": {"r²SCAN": 5.11, "PBEsol": 5.39, "RPBE": 4.54}, "work_functions_of_the_parted_faces_in_r²SCAN_eV": {"lower half": 3.99, "upper half": 4.84}}}, "with_copper_for_comparison": {"Cu(111) | 7 atomic planes of Ti(0001) | Cu(111)": {"specific_resistance_fOhm_m2": {"r²SCAN": 6.77, "PBEsol": 6.23, "LAK": 7.18}, "work_of_adhesion_J_m2": {"r²SCAN": 3.38, "PBEsol": 3.66, "RPBE": 2.74}}}, "bonds_and_charges_in_r²SCAN": {"lower W | Ti": {"spacing_of_the_two_first_layers_A": 2.29, "their_ranges_of_heights_A": [0.07, 0.15], "pairs_of_the_two_materials": {"W-Ti": {"shortest_A": 2.67, "within_3.48_A": {"per_nm2": 47.2, "mean_A": 2.95}}}, "atoms_at_the_interface": {"lower W": {"W": {"atoms": 15}}, "Ti": {"Ti": {"atoms": 14}}}}, "Ti | upper W": {"spacing_of_the_two_first_layers_A": 2.29, "their_ranges_of_heights_A": [0.14, 0.07], "pairs_of_the_two_materials": {"Ti-W": {"shortest_A": 2.67, "within_3.48_A": {"per_nm2": 47.2, "mean_A": 2.95}}}, "atoms_at_the_interface": {"Ti": {"Ti": {"atoms": 14}}, "upper W": {"W": {"atoms": 15}}}}, "the leads' deeper relaxed planes": {"lower W": {"W": {"atoms": 30}}, "upper W": {"W": {"atoms": 30}}}}, "notes": ["r²SCAN found moments of up to 1.4 μB in the lower half, counting the slab's far faces.", "PBEsol found moments of up to 0.4 μB in the lower half, counting the slab's far faces.", "RPBE found moments of up to 1.0 μB in the lower half, counting the slab's far faces."], "structure": {"about": "The relaxed slab. Its first 30 atoms and its next 30 are perfect crystal, which the lower and the upper lead continue.", "cell_A": [[7.764, 0.0, 0.0], [0.0, 13.6325, 0.0], [0.0, 0.0, 50.0]], "atoms_A": [["W", 5.176, 9.997, 8.747], ["W", 0.0, 10.906, 8.747], ["W", 2.588, 11.815, 8.747], ["W", 5.176, 12.724, 8.747], ["W", 0.0, 0.0, 8.747], ["W", 2.588, 0.909, 8.747], ["W", 5.176, 1.818, 8.747], ["W", 0.0, 2.726, 8.747], ["W", 2.588, 3.635, 8.747], ["W", 5.176, 4.544, 8.747], ["W", 0.0, 5.453, 8.747], ["W", 2.588, 6.362, 8.747], ["W", 5.176, 7.271, 8.747], ["W", 0.0, 8.179, 8.747], ["W", 2.588, 9.088, 8.747], ["W", 6.47, 9.088, 6.5], ["W", 1.294, 9.997, 6.5], ["W", 3.882, 10.906, 6.5], ["W", 6.47, 11.815, 6.5], ["W", 1.294, 12.724, 6.5], ["W", 3.882, 0.0, 6.5], ["W", 6.47, 0.909, 6.5], ["W", 1.294, 1.818, 6.5], ["W", 3.882, 2.726, 6.5], ["W", 6.47, 3.635, 6.5], ["W", 1.294, 4.544, 6.5], ["W", 3.882, 5.453, 6.5], ["W", 6.47, 6.362, 6.5], ["W", 1.294, 7.271, 6.5], ["W", 3.882, 8.179, 6.5], ["W", 6.098, 2.141, 40.653], ["W", 0.922, 3.05, 40.653], ["W", 3.51, 3.958, 40.653], ["W", 6.098, 4.867, 40.653], ["W", 0.922, 5.776, 40.653], ["W", 3.51, 6.685, 40.653], ["W", 6.098, 7.594, 40.653], ["W", 0.922, 8.503, 40.653], ["W", 3.51, 9.411, 40.653], ["W", 6.098, 10.32, 40.653], ["W", 0.922, 11.229, 40.653], ["W", 3.51, 12.138, 40.653], ["W", 6.098, 13.047, 40.653], ["W", 0.922, 0.323, 40.653], ["W", 3.51, 1.232, 40.653], ["W", 4.804, 3.05, 42.899], ["W", 7.392, 3.958, 42.899], ["W", 2.216, 4.867, 42.899], ["W", 4.804, 5.776, 42.899], ["W", 7.392, 6.685, 42.899], ["W", 2.216, 7.594, 42.899], ["W", 4.804, 8.503, 42.899], ["W", 7.392, 9.411, 42.899], ["W", 2.216, 10.32, 42.899], ["W", 4.804, 11.229, 42.899], ["W", 7.392, 12.138, 42.899], ["W", 2.216, 13.047, 42.899], ["W", 4.804, 0.323, 42.899], ["W", 7.392, 1.232, 42.899], ["W", 2.216, 2.141, 42.899], ["W", 1.268, 12.731, 15.47], ["W", 3.829, 0.018, 15.446], ["W", 6.399, 0.919, 15.461], ["W", 1.227, 1.821, 15.48], ["W", 3.834, 2.731, 15.489], ["W", 6.447, 3.638, 15.495], ["W", 1.297, 4.546, 15.495], ["W", 3.91, 5.454, 15.49], ["W", 6.522, 6.36, 15.479], ["W", 1.363, 7.27, 15.467], ["W", 3.954, 8.173, 15.447], ["W", 6.524, 9.071, 15.424], ["W", 1.315, 9.992, 15.46], ["W", 3.888, 10.903, 15.48], ["W", 6.463, 11.815, 15.483], ["W", 2.582, 11.812, 13.213], ["W", 5.162, 12.718, 13.22], ["W", 7.747, -0.005, 13.233], ["W", 2.573, 0.907, 13.238], ["W", 5.165, 1.818, 13.242], ["W", 7.754, 2.727, 13.248], ["W", 2.582, 3.635, 13.25], ["W", 5.176, 4.542, 13.249], ["W", 0.006, 5.449, 13.247], ["W", 2.597, 6.358, 13.242], ["W", 5.186, 7.266, 13.232], ["W", 0.016, 8.178, 13.227], ["W", 2.606, 9.093, 13.227], ["W", 5.189, 10.005, 13.215], ["W", 0.007, 10.91, 13.21], ["W", 3.88, 10.905, 10.991], ["W", 6.471, 11.818, 10.991], ["W", 1.295, 12.729, 10.992], ["W", 3.88, 0.004, 10.994], ["W", 6.466, 0.912, 10.998], ["W", 1.287, 1.82, 11.0], ["W", 3.876, 2.728, 11.0], ["W", 6.467, 3.635, 11.001], ["W", 1.294, 4.542, 11.001], ["W", 3.884, 5.449, 10.999], ["W", 6.475, 6.358, 10.998], ["W", 1.301, 7.266, 10.997], ["W", 3.886, 8.176, 10.995], ["W", 6.472, 9.084, 10.992], ["W", 1.293, 9.993, 10.991], ["Ti", 2.757, 6.454, 17.76], ["Ti", 5.442, 7.399, 17.738], ["Ti", 0.388, 8.355, 17.711], ["Ti", 3.153, 9.329, 17.72], ["Ti", 6.039, 10.305, 17.755], ["Ti", 1.294, 11.388, 17.857], ["Ti", 4.279, 12.423, 17.799], ["Ti", 7.175, 13.407, 17.755], ["Ti", 2.188, 0.738, 17.746], ["Ti", 4.907, 1.696, 17.761], ["Ti", 7.606, 2.651, 17.773], ["Ti", 2.522, 3.6, 17.772], ["Ti", 5.184, 4.548, 17.771], ["Ti", 0.083, 5.503, 17.767], ["Ti", 1.822, 5.112, 20.099], ["Ti", 4.576, 6.08, 20.087], ["Ti", 7.332, 7.063, 20.065], ["Ti", 2.336, 8.042, 20.05], ["Ti", 5.142, 8.991, 20.044], ["Ti", 0.231, 9.972, 20.047], ["Ti", 3.118, 11.004, 20.046], ["Ti", 5.935, 12.022, 20.058], ["Ti", 0.92, 13.031, 20.103], ["Ti", 3.67, 0.327, 20.107], ["Ti", 6.411, 1.267, 20.104], ["Ti", 1.397, 2.228, 20.104], ["Ti", 4.126, 3.185, 20.11], ["Ti", 6.849, 4.149, 20.11], ["Ti", 2.959, 6.469, 22.393], ["Ti", 5.726, 7.436, 22.386], ["Ti", 0.73, 8.407, 22.38], ["Ti", 3.507, 9.385, 22.365], ["Ti", 6.293, 10.365, 22.345], ["Ti", 1.328, 11.343, 22.353], ["Ti", 4.122, 12.319, 22.378], ["Ti", 6.901, 13.297, 22.41], ["Ti", 1.923, 0.646, 22.428], ["Ti", 4.691, 1.612, 22.427], ["Ti", 7.452, 2.573, 22.418], ["Ti", 2.443, 3.55, 22.424], ["Ti", 5.2, 4.52, 22.425], ["Ti", 0.195, 5.494, 22.411], ["Ti", 1.912, 5.161, 24.704], ["Ti", 4.671, 6.139, 24.694], ["Ti", 7.434, 7.109, 24.685], ["Ti", 2.444, 8.081, 24.674], ["Ti", 5.222, 9.062, 24.665], ["Ti", 0.226, 10.047, 24.662], ["Ti", 2.991, 11.012, 24.671], ["Ti", 5.771, 11.97, 24.686], ["Ti", 0.797, 12.945, 24.705], ["Ti", 3.58, 0.296, 24.729], ["Ti", 6.346, 1.278, 24.741], ["Ti", 1.346, 2.244, 24.739], ["Ti", 4.12, 3.203, 24.731], ["Ti", 6.903, 4.176, 24.718], ["Ti", 3.02, 6.487, 26.989], ["Ti", 5.782, 7.452, 26.988], ["Ti", 0.776, 8.43, 26.973], ["Ti", 3.536, 9.396, 26.968], ["Ti", 6.296, 10.363, 26.978], ["Ti", 1.295, 11.334, 26.994], ["Ti", 4.062, 12.299, 26.999], ["Ti", 6.832, 13.268, 27.007], ["Ti", 1.846, 0.613, 27.03], ["Ti", 4.634, 1.596, 27.058], ["Ti", 7.434, 2.575, 27.055], ["Ti", 2.464, 3.553, 27.035], ["Ti", 5.24, 4.532, 27.008], ["Ti", 0.256, 5.516, 26.991], ["Ti", 2.008, 5.195, 29.301], ["Ti", 4.749, 6.138, 29.303], ["Ti", 7.497, 7.101, 29.299], ["Ti", 2.459, 8.059, 29.291], ["Ti", 5.183, 9.02, 29.29], ["Ti", 0.157, 9.983, 29.297], ["Ti", 2.911, 10.951, 29.307], ["Ti", 5.667, 11.933, 29.329], ["Ti", 0.672, 12.909, 29.344], ["Ti", 3.479, 0.223, 29.353], ["Ti", 6.334, 1.204, 29.352], ["Ti", 1.459, 2.237, 29.357], ["Ti", 4.274, 3.256, 29.349], ["Ti", 7.023, 4.265, 29.306], ["Ti", 3.242, 6.566, 31.642], ["Ti", 5.941, 7.52, 31.63], ["Ti", 0.857, 8.47, 31.629], ["Ti", 3.519, 9.417, 31.629], ["Ti", 6.182, 10.372, 31.632], ["Ti", 1.093, 11.321, 31.639], ["Ti", 3.777, 12.265, 31.661], ["Ti", 6.488, 13.221, 31.688], ["Ti", 1.49, 0.563, 31.679], ["Ti", 4.377, 1.539, 31.644], ["Ti", 7.397, 2.623, 31.545], ["Ti", 2.618, 3.659, 31.606], ["Ti", 5.512, 4.643, 31.65], ["Ti", 0.524, 5.608, 31.658], ["W", 2.288, 13.04, 33.953], ["W", 4.858, 0.305, 33.977], ["W", 7.413, 1.226, 33.941], ["W", 2.222, 2.137, 33.921], ["W", 4.796, 3.049, 33.919], ["W", 7.365, 3.965, 33.933], ["W", 2.161, 4.884, 33.957], ["W", 4.732, 5.785, 33.941], ["W", 7.324, 6.688, 33.922], ["W", 2.167, 7.598, 33.913], ["W", 4.78, 8.505, 33.906], ["W", 7.395, 9.413, 33.906], ["W", 2.244, 10.322, 33.911], ["W", 4.856, 11.226, 33.922], ["W", 7.461, 12.136, 33.933], ["W", 0.939, 0.328, 36.174], ["W", 3.523, 1.239, 36.186], ["W", 6.104, 2.144, 36.191], ["W", 0.916, 3.046, 36.188], ["W", 3.496, 3.952, 36.181], ["W", 6.08, 4.861, 36.168], ["W", 0.907, 5.774, 36.163], ["W", 3.499, 6.685, 36.159], ["W", 6.088, 7.594, 36.153], ["W", 0.916, 8.503, 36.151], ["W", 3.51, 9.41, 36.152], ["W", 6.104, 10.317, 36.154], ["W", 0.931, 11.225, 36.159], ["W", 3.519, 12.132, 36.168], ["W", 6.113, 13.045, 36.174], ["W", 7.391, 1.228, 38.41], ["W", 2.214, 2.14, 38.409], ["W", 4.805, 3.052, 38.409], ["W", 7.392, 3.963, 38.408], ["W", 2.214, 4.871, 38.406], ["W", 4.8, 5.779, 38.402], ["W", 7.385, 6.687, 38.401], ["W", 2.21, 7.595, 38.4], ["W", 4.801, 8.503, 38.399], ["W", 7.391, 9.409, 38.399], ["W", 2.218, 10.316, 38.401], ["W", 4.808, 11.225, 38.402], ["W", 7.398, 12.133, 38.403], ["W", 2.22, 13.043, 38.405], ["W", 4.805, 0.319, 38.408]]}, "run_times": ["r²SCAN relaxation of a bulk crystal, in our DFT code, 2 runs (1 to 2 atoms): 5 s each on 8 vCPUs (AMD EPYC).", "r²SCAN relaxation of the bulk crystals on their common plane lattice, in our DFT code (1 atoms): 67 s on 16 vCPUs (Intel Xeon 6975P-C).", "search for the stack's forms with the learned potentials PET-MAD-XS and PET-MAD, 2 runs (248 atoms): 1,097 to 1,500 s each on 16 vCPUs (AMD EPYC).", "r²SCAN relaxation of the stack, in our DFT code, 2 runs (248 atoms): 81 to 90 s each on one H100.", "r²SCAN single point, in our DFT code, 4 runs (75 to 248 atoms): 45 to 395 s each on one H100.", "r²SCAN relaxation of one of the parted halves, in our DFT code (173 atoms): 1,823 s on 32 vCPUs (Intel Xeon).", "r²SCAN relaxation of one of the parted halves, in our DFT code (173 atoms): 140 s on one H100.", "PBEsol relaxation of a bulk crystal, in our DFT code (1 atoms): 4 s on 8 vCPUs (AMD EPYC).", "PBEsol single point, in our DFT code, 3 runs (75 to 248 atoms): 26 to 91 s each on one H100.", "RPBE relaxation of a bulk crystal, in our DFT code (1 atoms): 5 s on 8 vCPUs (AMD EPYC).", "RPBE single point, in our DFT code, 3 runs (75 to 248 atoms): 26 to 103 s each on one H100.", "r²SCAN relaxation of one of the parted halves, in our DFT code (75 atoms): 157 s on 16 vCPUs (AMD EPYC).", "r²SCAN single point, in our DFT code, in which at least one calculation stopped for want of memory: 448 s on 16 vCPUs (AMD EPYC).", "PBEsol single point, in our DFT code, in which at least one calculation stopped for want of memory: 146 s on 16 vCPUs (AMD EPYC).", "RPBE single point, in our DFT code, in which at least one calculation stopped for want of memory: 296 s on 16 vCPUs (Intel Xeon).", "r²SCAN transmission in our DFT code (398 atoms): 306 s on one H100.", "PBEsol transmission in our DFT code (398 atoms): 255 s on one H100.", "LAK transmission in our DFT code (398 atoms): 329 s on one H100.", "PBEsol+SOC transmission in our DFT code (398 atoms): 1,471 s on one H100."]}